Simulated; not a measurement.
{"formula": "BeSnAsP", "space_group": "I2_12_12_1", "property": "Seebeck coefficient against doping and temperature", "of": {"carriers": "electrons"}, "method": {"name": "Boltzmann equation at a constant relaxation time, on r²SCAN's bands with spin–orbit coupling", "program": "The DFT code and BoltzTraP2 26.3.1", "known_error": "In our tests on 18 doped crystals with gaps under 1 eV in r²SCAN, it missed 76 measured coefficients by 24 μV/K in the median, and nine in ten by under 100."}, "notes": ["BoltzTraP2 interpolated the bands from 424 k-points that symmetry leaves distinct, and misses further points near the edges by about 1 meV.", "Each mass is that of one parabolic band with as many electrons and the same conductivity or Seebeck coefficient. Those are of the electrons alone, and count the undoped crystal's own among them.", "The values without an axis are for grains of all orientations side by side.", "While one sign of carrier conducts, the coefficient depends on how the relaxation time changes with energy, and not on its length. The second set of values has scattering in proportion to the density of states, which in doped crystals missed measurements by more, nearly always falling short, and sometimes had the wrong sign.", "Doping only moves the Fermi level in the static crystal's bands, which is crude at 10²¹ per cm³. Phonon drag and polarons are left out, and whether the crystal can be so doped or so heated isn't calculated."], "caution": "Some of these results are doubtful; see the notes after them.", "values": {"net_doping_per_cm3": [1e+18, 1e+19, 1e+20, 1e+21], "seebeck_coefficient_microvolt_per_K": {"300 K": [-448, -255, -96, -43], "600 K": [-550, -354, -177, -87], "900 K": [-589, -430, -246, -126]}, "seebeck_coefficient_with_scattering_by_density_of_states_microvolt_per_K": {"300 K": [-387, -199, -51, -12], "600 K": [-480, -284, -107, -25], "900 K": [-483, -341, -156, -43]}, "seebeck_coefficient_by_axis_microvolt_per_K": {"a": {"300 K": [-448, -254, -94, -42], "600 K": [-548, -352, -174, -84], "900 K": [-593, -427, -242, -122]}, "b": {"300 K": [-450, -257, -98, -39], "600 K": [-550, -354, -174, -81], "900 K": [-594, -425, -240, -119]}, "c": {"300 K": [-440, -246, -88, -64], "600 K": [-564, -370, -208, -122], "900 K": [-540, -480, -303, -164]}}, "conductivity_over_relaxation_time_1e18_per_ohm_m_s": {"300 K": [0.081, 0.8, 7.1, 50], "600 K": [0.071, 0.7, 6.5, 51], "900 K": [0.066, 0.62, 5.9, 51]}, "conductivity_over_relaxation_time_by_axis_1e18_per_ohm_m_s": {"a": {"300 K": [0.11, 1.1, 9.8, 66], "600 K": [0.096, 0.95, 8.8, 66], "900 K": [0.088, 0.84, 8.0, 66]}, "b": {"300 K": [0.11, 1.1, 10, 67], "600 K": [0.1, 1.0, 9.3, 68], "900 K": [0.092, 0.88, 8.4, 67]}, "c": {"300 K": [0.017, 0.16, 1.3, 17], "600 K": [0.014, 0.14, 1.3, 18], "900 K": [0.016, 0.15, 1.5, 19]}}, "undoped_seebeck_coefficient_microvolt_per_K": {"600 K": -14, "900 K": 3}, "undoped_seebeck_coefficient_with_scattering_by_density_of_states_microvolt_per_K": {"600 K": 326, "900 K": 160}, "undoped_seebeck_coefficient_by_axis_microvolt_per_K": {"a": {"600 K": -112, "900 K": -82}, "b": {"600 K": -204, "900 K": -123}, "c": {"600 K": 640, "900 K": 452}}, "undoped_conductivity_over_relaxation_time_1e18_per_ohm_m_s": {"600 K": 0.00043, "900 K": 0.02}, "undoped_conductivity_over_relaxation_time_by_axis_1e18_per_ohm_m_s": {"a": {"600 K": 0.00054, "900 K": 0.024}, "b": {"600 K": 0.00052, "900 K": 0.024}, "c": {"600 K": 0.00023, "900 K": 0.011}}, "undoped_carriers_of_each_sign_per_cm3": {"600 K": 3100000000000000.0, "900 K": 1.6e+17}, "fermi_level_above_the_conduction_band_bottom_eV": {"300 K": [-0.07, 0.0, 0.1, 0.35], "600 K": [-0.2, -0.08, 0.07, 0.33], "900 K": [-0.36, -0.18, 0.02, 0.31]}, "conductivity_mass_in_electron_masses": {"300 K": [0.35, 0.35, 0.4, 0.56], "600 K": [0.4, 0.4, 0.44, 0.56], "900 K": [0.45, 0.45, 0.47, 0.56]}, "seebeck_mass_in_electron_masses": {"300 K": [0.71, 0.71, 0.74, 1.5], "600 K": [0.78, 0.78, 0.84, 1.5], "900 K": [0.94, 0.95, 1.0, 1.6]}, "highest_power_factor_over_relaxation_time_1e10_W_per_m_K2_s": {"300 K": 9.5, "600 K": 38, "900 K": 80}, "doping_at_that_power_factor_per_cm3": {"300 K": 1e+21, "600 K": 1e+21, "900 K": 1e+21}, "seebeck_coefficient_at_that_power_factor_microvolt_per_K": {"300 K": -43, "600 K": -87, "900 K": -126}, "with_a_coefficient_of_at_least_100_microvolt_per_K": {"highest_power_factor_over_relaxation_time_1e10_W_per_m_K2_s": {"300 K": 7.0, "600 K": 29}, "doping_at_that_power_factor_per_cm3": {"300 K": 5e+19, "600 K": 5e+20}, "seebeck_coefficient_at_that_power_factor_microvolt_per_K": {"300 K": -140, "600 K": -101}}, "gap_of_these_bands_eV": 0.95}, "structure": {"cell": {"a": 5.509, "b": 5.508, "c": 11.087}, "sites": [["Be", "4c", 0, 0.25, 0.1321], ["Sn", "4c", 0, 0.25, 0.6268], ["As", "4b", 0.25, 0.443, 0], ["P", "4a", 0.2026, 0, 0.25]], "relaxed_in": "r²SCAN", "starting_structure": "a calculated one from the Open Quantum Materials Database"}, "ground_state": {"method": "r²SCAN", "program": "dft", "energy_above_hull_meV_per_atom": 8, "magnetic_order": "none"}, "notes_on_the_results": {"notes": ["The undoped crystal's own electrons and holes change the coefficient by 10 μV/K or more up to 10¹⁸ per cm³ at 900 K, and the second set's often at heavier doping and lower temperature too. Those values hang on the gap, and on giving electrons and holes the same relaxation time. r²SCAN usually makes a gap too narrow. HSE06 gives these bands a gap of 1.33 eV.", "The bands have a gap of 0.95 eV, against a gap of 0.99 eV without spin–orbit coupling.", "Within 0.3 eV of their bottom, the conduction bands have minima at a point near k = (0, 0, 0.72) (2 valleys), at Γ (one valley, 0.25 eV higher) and at the zone-boundary point k = (0, 0, 1) (one valley, 0.26 eV higher). Here k is in the reciprocal axes of the conventional cell. Valleys with a barrier of under 15 meV between them count as one.", "The undoped values hang on the gap, and the coefficient above all on the assumption that electrons and holes have the same relaxation time. At 600 K the two sets disagree even in its sign, so the bands alone don't settle it. At 600 K they hold only for a perfect crystal, since a real one's defects can outnumber so few carriers. At 300 K the gap is too wide for the sums to give them.", "The highest power factor is sought among the dopings of 10¹⁷ to 10²¹ per cm³ that give the coefficient the carriers' own sign, and leave the Fermi level within 0.5 eV of the gap. At 300, 600 and 900 K it is still rising at one of those limits. At 300 and 600 K its coefficient is under 100 μV/K in size, so the carriers' own conduction of heat would leave a poor thermoelectric.", "The remaining notes are on the crystal's structure and ground state.", "At its size, the gap in r²SCAN is typically 20 to 40% too narrow, by our tests, and can be under half the real one."]}, "run_times": {"this_property": ["r²SCAN+SOC single point with band energies, 4 runs (8 atoms, 128 k-points): from 14 s (bands at 24 k-points) to 44 s (bands at 217 k-points) on 16 vCPUs (AMD EPYC), summing to 1.9 min.", "BoltzTraP2, band interpolation and Boltzmann transport (8 atoms, 16 bands, 424 irreducible k-points): 23 s on 4 vCPUs (AMD EPYC).", "BoltzTraP2, band interpolation and search for valleys (8 atoms, 16 bands, 424 irreducible k-points): 22 s on 4 vCPUs (AMD EPYC).", "Together these used 33 vCPU-minutes."]}}